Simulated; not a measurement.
{"formula": "PtCrRhO6", "space_group": "P-31c", "property": "magnetocrystalline anisotropy and orbital moments", "method": {"name": "r²SCAN with spin–orbit coupling, by second variation with a local stand-in for r²SCAN's exchange–correlation kernel in the spins' response", "program": "dft", "known_error": "On 20 ferromagnetic metals in our tests, given their measured structures and orders, it had the measured easy direction for 15 and the anisotropy constant within a factor of two for 10, but another order can reverse its sign."}, "notes": ["The finest k-mesh has 2,560 points, with 106 empty bands and a smearing of 0.1 eV.", "The remaining notes are on the crystal's structure and ground state.", "Without a U, r²SCAN can turn an insulating oxide or halide with moments into a metal.", "The magnetic orders were compared without spin–orbit coupling, which is strong on Rh, and can change which is lowest.", "r²SCAN can give a metal moments that are too large, or that the real one lacks, and can choose the wrong order."], "structure": {"cell": {"a": 4.96, "c": 8.477}, "sites": [["Pt", "2c", "1/3", "2/3", 0.25], ["Cr", "2d", "2/3", "1/3", 0.25], ["Rh", "2b", 0, 0, 0], ["O", "12i", 0.0134, 0.3468, 0.6256]], "relaxed_in": "r²SCAN", "starting_structure": "a calculated one from the Alexandria database"}, "values": {"anisotropy_constant_MJ_per_m3": null}, "ground_state": {"method": "r²SCAN", "program": "dft", "energy_above_hull_meV_per_atom": 85, "magnetic_order": "ferrimagnetic"}, "notes_on_the_results": {"notes": ["None of the figures below is given as a value, since it is an oxide or a halide that comes out as a metal, which is often false and then spoils the anisotropy.", "Spin–orbit coupling is added to the collinear state by second variation. In r²SCAN the spin moments within atomic spheres are Pt −0.06, Cr 1.86, Rh −0.37, O −0.12 μB. The net spin moment gives μ₀M = 0.13 T. The magnetic atoms are taken to be those of Cr.", "The easy axis comes out as c. Spins at right angles to it, along [1 −1 0], cost 2.55 meV per magnetic atom more, so K = 4.52 MJ/m³, to within about 0.25 from the k-points and their smearing.", "Orbital moments within atomic spheres, in second variation, with the spins along c and then along [1 −1 0], and positive where parallel to the atom's spin: Pt 0.002 and 0.042; Cr −0.062 and −0.048; Rh 0.017 and 0.057; O 0.004 and 0.007 μB."]}, "run_times": {"this_property": ["r²SCAN single point with force-theorem magnetic anisotropy, 2 runs (18 atoms, 320 k-points, spin-polarised): 65 s and 2.0 min (2,560-point k-mesh for the non-self-consistent bands) on 16 vCPUs (AMD EPYC).", "pymatgen, Ewald sums of magnetic dipoles: 1 s on 4 vCPUs (AMD EPYC).", "Together these used 50 vCPU-minutes."]}}